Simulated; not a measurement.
{"formula": "Rh3Pt3B2", "space_group": "Cmcm", "property": "core-level shift in X-ray photoemission", "of": {"line": "B 1s", "reference": "ZrB₂, in space group 191"}, "method": {"name": "r²SCAN without spin–orbit coupling, with a core electron lifted to the Fermi level on one atom in a supercell of 80 atoms, and the valence electrons relaxed (ΔSCF). Our own script subtracts the reference crystal's result", "program": "VASP 6.6.1", "known_error": "In our tests on 43 lines of metals it missed the measured shifts by 0.3 eV on average, and Pd's and Pt's in intermetallics were about 0.6 too high."}, "notes": ["A positive shift is a higher binding energy than the reference's. The initial-state part is from the level's depth in the ground state, and the screening part is positive where the hole is screened less well than in the reference. Satellites, vibrations and surfaces are left out.", "The level's depth is from the crystal's own cell, and the screening part from two runs of the supercell with the same settings, with the hole and without. There the hole's atom is a species of its own, and the others may have softer PAW files.", "The reference was calculated at its measured structure."], "structure": {"cell": {"a": 3.577, "b": 10.56, "c": 10.918}, "sites": [["Rh", "4c", 0, 0.1585, 0.25], ["Rh", "8f", 0, 0.1545, 0.5025], ["Pt", "4c", 0, 0.8502, 0.25], ["Pt", "8f", 0, 0.491, 0.6255], ["B", "8f", 0, 0.3091, 0.1161]], "relaxed_in": "r²SCAN", "starting_structure": "a calculated one from the Alexandria database"}, "values": {"binding_energy_from_the_fermi_level_eV": 188.49, "binding_energy_shift_eV": 0.59, "initial_state_part_eV": 0.8, "screening_part_eV": -0.21, "counted_from": "the Fermi level", "reference_counted_from": "the Fermi level"}, "ground_state": {"method": "r²SCAN", "program": "our DFT code", "energy_above_hull_meV_per_atom": 54, "magnetic_order": "none"}, "run_times": {"this_property": ["VASP, r²SCAN ground state with its core levels, 2 runs: 29 s (3 atoms, 8,379 k-points) and 14 min (16 atoms, 450 k-points) on 16 vCPUs (AMD EPYC).", "VASP, r²SCAN ΔSCF core-level binding energy from a ground state and a core-hole run, 2 runs: 12 min (81 atoms, 48 k-points) and 23 min (80 atoms, 3×3×3 k-mesh) on 16 vCPUs (AMD EPYC).", "Together these used 13 vCPU-hours.", "Its runs, timed or not, include those on its reference."]}}